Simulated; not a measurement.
{"formula": "LiBa3Mo2O9", "space_group": "P-3m1", "property": "magnetic ground state among collinear orders", "method": {"name": "r²SCAN+U (U = 2.7 eV on Mo)", "program": "dft", "known_error": "On oxides and halides with a U in our tests, it told rightly whether a magnet has a net moment or is an antiferromagnet in 158 of 184, missed measured ordered moments by 0.3 μB on average, and gave an order to 10 of 11 that really have none. Its competing phases and elements may have used any of our builds. Put on one zero, their energies agreed within 0.13 meV per atom in nine of ten, but about one magnetic run in fifty ended in another state."}, "notes": ["The moments are spins alone, and a site's is that within a sphere whose radius is about 0.4 of its atom's shortest bond.", "The polarisation is averaged over about 0.1 eV."], "caution": "Some of these results are doubtful; see the notes after them.", "values": {"magnetic_order": "ferromagnetic", "kind_of_order_is_decided_in_this_method": false, "net_moment_μB_per_formula_unit": 1.0, "magnetisation_T": 0.058, "site_moments_μB": {"Mo": 0.28}, "spin_polarisation_at_fermi_level_percent": 100, "whole_band_gap_of_the_insulating_spin_eV": 2.98, "list_of_orders": [{"order": "parallel spins", "energy_meV_per_magnetic_atom": 0}, {"order": "spins opposed in none of the Mo–Mo pairs at 4.15 Å and all at 5.64 Å", "energy_meV_per_magnetic_atom": 2.9}, {"order": "spins opposed in 1/6 of the Mo–Mo pairs at 4.15 Å and 1/3 at 5.64 Å", "energy_meV_per_magnetic_atom": 9.5}, {"order": "spins opposed in 1/3 of the Mo–Mo pairs at 4.15 Å and 1/3 at 5.64 Å", "energy_meV_per_magnetic_atom": 17.5}, {"order": "spins opposed in all of the Mo–Mo pairs at 4.15 Å and none at 5.64 Å", "energy_meV_per_magnetic_atom": 79}]}, "structure": {"cell": {"a": 5.765, "c": 7.04}, "sites": [["Li", "1a", 0, 0, 0], ["Ba", "1b", 0, 0, 0.5], ["Ba", "2d", "1/3", "2/3", 0.1648], ["Mo", "2d", "1/3", "2/3", 0.6766], ["O", "3f", 0.5, 0, 0.5], ["O", "6i", 0.1758, 0.8242, 0.8163]], "relaxed_in": "r²SCAN+U (U = 2.7 eV on Mo)", "starting_structure": "a calculated one from the Alexandria database"}, "ground_state": {"method": "r²SCAN+U", "program": "dft", "energy_above_hull_meV_per_atom": 6}, "notes_on_the_results": {"notes": ["By their coarse meshes of k-points, the list's energies can be several meV off.", "The magnetic order is undecided, since the lowest states are too close to rank with confidence. The values are for one of them. The pairs that O bridges at over 140° are Mo–O–Mo at 4.15 Å (180°).", "This is the lowest state found from ten collinear starts. The list's distances and energies, per Mo, are from rougher runs with fewer k-points, on the structure relaxed from parallel spins. The list leaves out further states, from +19.1 up.", "The Mo ions lie on a symmetry axis and, by a rough count from the net moment, may have their d level partly filled, and no run started from a Jahn–Teller distortion that alternates from ion to ion. So r²SCAN+U could have missed a gap that needs such a distortion, or an order of the orbitals or charges.", "The electrons with a U may settle in several states, and this is the lowest that a search found in this cell.", "It is a half-metal, with its gap in the minority spin.", "The crystal comes out as a metal with its U, which suits insulators: a U favours moments, and an order of charges or orbitals that would open a gap can be missed."]}}